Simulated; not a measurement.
{"formula": "Ti2NbB6", "space_group": "P6/mmm", "property": "orbital make-up of the electronic states", "method": {"name": "r²SCAN, with Löwdin's projections of the states", "program": "our DFT code", "known_error": "In our tests on 61 crystals, our DFT code and VASP agreed within 0.05 eV on a centre and 1 point on a share nine times in ten, but another choice of orbitals often changes a share by 10 to 60% of itself, and typically moves a centre by 0.1 eV, or by 0.3 for an early metal's d and 0.7 for a metal's p."}, "notes": ["Our DFT code projects the states on free atoms' orbitals, made orthogonal by Löwdin's method, and our own script averages over energy, so counts and shares are approximate.", "A shell's centre is the mean energy of the middle 80% of its filled states, over all its element's atoms, and its marks are the means around their 10% and 90% points. Its count includes its share of the bonds, so a formally empty shell has one too.", "Energies are from the Fermi level, and states are counted down to −17 eV. A shell may have gaps between its marks, so its centre is a mean and needn't be a level. Weight in a distant band can pull a mark far out, and the centre too.", "Densities of states are of both spins, and are converged to about 5%, except beside narrow peaks and in dips. Those at the Fermi level are averaged over about 0.1 eV, so beside a steep edge they take in its tail.", "The rest of the states lies in shells that aren't named, such as most elements' outer s, or in no orbital, as between the atoms. Most metals' empty p shells aren't projected on, so their neighbours' counts and shares take in part of that weight."], "structure": {"cell": {"a": 5.289, "c": 3.254}, "sites": [["Ti", "2c", "1/3", "2/3", 0], ["Nb", "1a", 0, 0, 0], ["B", "6k", 0.3362, 0, 0.5]], "relaxed_in": "r²SCAN", "starting_structure": "a calculated one from the Alexandria database"}, "values": {"filled_shells": {"Ti 3d": {"electrons_per_atom": 2.9, "centre_eV": -3.51, "lower_mark_eV": -8.4, "upper_mark_eV": -0.8}, "Nb 4d": {"electrons_per_atom": 4.1, "centre_eV": -4.56, "lower_mark_eV": -10.0, "upper_mark_eV": -1.4}, "B 2p": {"electrons_per_atom": 2.5, "centre_eV": -5.74, "lower_mark_eV": -10.4, "upper_mark_eV": -3.0}}, "states_at_the_fermi_level_per_eV_per_atom": 0.22, "mean_states_per_eV_per_atom_in_ranges_from_the_fermi_level": {"−1.5 to 0 eV": 0.13, "−0.3 to 0 eV": 0.21, "0 to 0.3 eV": 0.26, "0 to 1.5 eV": 0.39}, "shares_at_the_fermi_level_percent": {"Ti 3d": 57, "Nb 4d": 24, "B 2p": 17, "the rest": 2}, "states_at_the_fermi_level_per_eV_per_atom_of_its_element": {"Ti 3d": 0.57, "Nb 4d": 0.49, "B 2p": 0.057}}, "ground_state": {"method": "r²SCAN", "program": "our DFT code", "energy_above_hull_meV_per_atom": 0, "magnetic_order": "none"}, "notes_on_the_results": {"notes": ["Within 1.5 eV of the Fermi level the density of states, per eV and atom and averaged over about 0.1 eV, is highest (0.58) at the upper end of that range. Within 1.5 eV of the Fermi level it is lowest (0.057) at −0.90 eV."]}, "run_times": {"this_property": ["Our DFT code, r²SCAN single point with density of states (9 atoms, 704 k-points, 3,920-point k-mesh for the density of states): 47 s on 4 vCPUs (Intel Xeon)."]}}